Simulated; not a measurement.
{"formula": "LaMgB", "space_group": "Cmcm", "property": "Bader charges", "method": {"name": "r²SCAN, with Bader's analysis of the density", "program": "our DFT code", "known_error": "In our tests on over 100 crystals, our DFT code's and VASP's mean charges of an element differed by 0.01 e in the median, and by about 0.3 e at most, in perchlorates, where our DFT code's match a calculation with all the electrons."}, "notes": ["A Bader charge is not an oxidation state: in a salt it's usually smaller, and in an alloy it also counts how the atoms share the space.", "Our own script averages the atoms' charges, and gives any maximum of the density on a bond between two like atoms of a non-metal or metalloid to those atoms.", "Electrons between the atoms, as in an electride, count as an atom's unless the density has a maximum there."], "values": {"mean_charges_e": {"La": 1.07, "Mg": -0.26, "B": -0.82}, "mean_basin_volumes_Å3": {"La": 25.2, "Mg": 26.9, "B": 13.4}}, "structure": {"cell": {"a": 3.883, "b": 21.083, "c": 3.203}, "sites": [["La", "4c", 0, 0.0849, 0.25], ["Mg", "4c", 0, 0.2911, 0.25], ["B", "4c", 0, 0.4887, 0.25]], "relaxed_in": "r²SCAN", "starting_structure": "a calculated one from the Alexandria database"}, "ground_state": {"method": "r²SCAN", "program": "our DFT code", "energy_above_hull_meV_per_atom": 51, "magnetic_order": "none"}, "run_times": {"this_property": ["Our DFT code, r²SCAN single point with Bader charges (6 atoms, 720 k-points): 25 s on 4 vCPUs (Intel Xeon)."]}}